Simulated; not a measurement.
{"formula": "Ba3GdInS6", "space_group": "R-3c", "property": "phonon spectrum", "method": {"name": "harmonic phonons by finite displacements in r²SCAN+rVV10", "program": "The DFT code for the forces and phonopy 4.13 for the interpolation, with our own scripts for the force constants and sums", "known_error": "In our tests of r²SCAN on magnetic insulators, mostly with a U, the highest optical frequency at Γ, without any longitudinal shift, was typically 1% from the measured one and at worst 35% (17 crystals), and the entropy, which lacks the spins' part, up to 22% too low (4)."}, "notes": ["The force constants are from frozen waves at 4 distinct wavevectors, on a superlattice that is at least 16 Å across.", "The LO–TO splitting is from Born charges and ε∞ found by perturbation theory with PBEsol, on the crystal as relaxed in PBEsol, so the longitudinal modes and the highest frequency are less sure than the rest.", "The sums over the modes are given whether or not the crystal survives to each temperature, and leave out anharmonicity, thermal expansion and the spins' part.", "An instability between the calculated wavevectors could be missed, as could a weak one to a uniform strain.", "The Debye temperature is that of a Debye spectrum with the same mean frequency, and can lie far from the usual one, which rests on the sound waves.", "The dispersion's lines are in the reciprocal axes of the conventional cell, and run from Γ up to the wave that doubles the primitive cell. A point with * is interpolated, which is least sure for the lowest branches, and can make a real mode imaginary. At ζ = 0 the longitudinal modes have their shift for that direction.", "Wavevectors q are in the reciprocal axes of the conventional cell.", "The remaining notes are on the crystal's structure and ground state.", "The gap in r²SCAN+rVV10 is typically 20 to 30% too narrow, by our tests.", "r²SCAN+rVV10 can choose the wrong magnetic order, or give one to a crystal that really has none."], "caution": "The crystal's structure or ground state is in some doubt; see the notes after the results.", "structure": {"cell": {"a": 12.107, "c": 13.84}, "sites": [["Ba", "18e", 0.3805, 0, 0.25], ["Gd", "6a", 0, 0, 0.25], ["In", "6b", 0, 0, 0], ["S", "36f", 0.0274, 0.1841, 0.3836]], "relaxed_in": "r²SCAN+rVV10", "starting_structure": "a measured one from the Crystallography Open Database"}, "values": {"has_imaginary_modes": false, "highest_frequency_cm-1": 315, "optical_frequencies_at_gamma_cm-1": [61, 61, 70, 71, 76, 76, 77, 77, 78, 82, 82, 85, 87, 89, 89, 91, 92, 92, 108, 108, 114, 114, 119, 119, 126, 131, 135, 135, 140, 150, 154, 157, 157, 169, 169, 172, 172, 178, 181, 181, 195, 195, 219, 219, 219, 219, 226, 226, 228, 240, 240, 245, 245, 247, 258, 258, 267, 267, 268, 274, 298, 304, 315], "frequencies_at_zone_boundary_cm-1": {"q = (1/2, 0, 1/2)": [43, 43, 49, 49, 69, 69, 72, 72, 76, 76, 80, 80, 84, 84, 85, 85, 87, 87, 90, 90, 94, 94, 105, 105, 115, 115, 121, 121, 130, 130, 144, 144, 153, 153, 164, 164, 169, 169, 171, 171, 178, 178, 197, 197, 202, 202, 215, 215, 226, 226, 238, 238, 239, 239, 245, 245, 257, 257, 265, 265, 288, 288, 289, 289, 310, 310], "q = (0, 1/2, 1)": [51, 53, 54, 63, 63, 63, 68, 69, 76, 77, 80, 81, 83, 83, 85, 86, 87, 87, 88, 92, 100, 104, 104, 109, 112, 114, 119, 121, 122, 128, 130, 148, 151, 152, 152, 156, 164, 172, 175, 179, 181, 182, 184, 193, 195, 206, 210, 215, 219, 226, 228, 231, 240, 241, 247, 251, 266, 267, 270, 270, 275, 286, 291, 298, 303, 314], "q = (0, 0, 3/2)": [64, 64, 64, 64, 70, 70, 73, 73, 73, 73, 73, 73, 80, 80, 80, 80, 90, 90, 92, 92, 92, 92, 113, 113, 113, 113, 114, 114, 121, 121, 148, 148, 159, 159, 160, 160, 160, 160, 177, 177, 177, 177, 200, 200, 200, 200, 206, 206, 217, 217, 217, 217, 243, 243, 243, 243, 277, 277, 279, 279, 279, 279, 291, 291, 307, 307]}, "dispersion_cm-1": {"(ζ, 0, 0)": {"ζ = 0": [0, 0, 0, 61, 61, 71, 71, 76, 76, 77, 77, 78, 82, 82, 85, 87, 89, 89, 91, 92, 94, 108, 108, 113, 113, 119, 125, 130, 131, 135, 135, 140, 150, 154, 157, 157, 169, 170, 172, 178, 181, 181, 191, 195, 195, 219, 219, 219, 219, 226, 228, 240, 240, 245, 245, 247, 251, 258, 258, 267, 268, 274, 297, 298, 304, 315], "ζ = 3/4*": [50, 53, 54, 58, 68, 69, 71, 71, 72, 76, 76, 79, 80, 84, 84, 85, 87, 90, 91, 93, 97, 100, 100, 112, 114, 116, 120, 120, 124, 125, 133, 150, 151, 152, 154, 157, 166, 167, 175, 178, 182, 184, 186, 191, 193, 208, 209, 212, 220, 225, 228, 234, 236, 241, 249, 250, 263, 265, 269, 273, 283, 287, 292, 297, 300, 314], "ζ = 3/2": [51, 53, 54, 63, 63, 63, 68, 69, 76, 77, 80, 81, 83, 83, 85, 86, 87, 87, 88, 92, 100, 104, 104, 109, 112, 114, 119, 121, 122, 128, 130, 148, 151, 152, 152, 156, 164, 172, 175, 179, 181, 182, 184, 193, 195, 206, 210, 215, 219, 226, 228, 231, 240, 241, 247, 251, 266, 267, 270, 270, 275, 286, 291, 298, 303, 314]}, "(ζ, ζ, 0)": {"ζ = 0": [0, 0, 0, 61, 61, 71, 71, 76, 76, 77, 77, 78, 82, 82, 85, 87, 89, 89, 91, 92, 94, 108, 108, 113, 113, 119, 125, 130, 131, 135, 135, 140, 150, 154, 157, 157, 169, 170, 172, 178, 181, 181, 191, 195, 195, 219, 219, 219, 219, 226, 228, 240, 240, 245, 245, 247, 251, 258, 258, 267, 268, 274, 297, 298, 304, 315], "ζ = 1/3*": [41, 43, 57, 58, 64, 66, 71, 72, 75, 77, 77, 81, 81, 82, 83, 85, 86, 88, 93, 94, 97, 100, 101, 109, 111, 118, 123, 125, 127, 129, 132, 148, 149, 152, 154, 155, 165, 172, 173, 178, 181, 185, 185, 193, 195, 208, 211, 216, 221, 226, 228, 234, 239, 243, 246, 251, 257, 264, 269, 269, 276, 284, 293, 298, 302, 314], "ζ = 1/2": [51, 53, 54, 63, 63, 63, 68, 69, 76, 77, 80, 81, 83, 83, 85, 86, 87, 87, 88, 92, 100, 104, 104, 109, 112, 114, 119, 121, 122, 128, 130, 148, 151, 152, 152, 156, 164, 172, 175, 179, 181, 182, 184, 193, 195, 206, 210, 215, 219, 226, 228, 231, 240, 241, 247, 251, 266, 267, 270, 270, 275, 286, 291, 298, 303, 314]}, "(0, 0, ζ)": {"ζ = 0": [0, 0, 0, 61, 61, 71, 71, 76, 76, 77, 77, 78, 82, 82, 85, 87, 89, 89, 91, 92, 92, 108, 108, 113, 113, 119, 119, 125, 131, 135, 136, 140, 154, 155, 157, 157, 169, 169, 172, 172, 181, 181, 195, 195, 219, 219, 219, 219, 226, 226, 228, 240, 240, 245, 245, 247, 258, 258, 267, 267, 268, 271, 284, 298, 304, 315], "ζ = 3/4*": [41, 41, 62, 62, 66, 69, 69, 69, 76, 76, 76, 79, 81, 81, 84, 85, 89, 89, 92, 92, 98, 103, 103, 111, 111, 116, 119, 119, 123, 126, 141, 151, 151, 155, 155, 162, 166, 166, 176, 176, 180, 180, 186, 197, 197, 204, 204, 222, 222, 227, 227, 234, 234, 251, 252, 252, 259, 259, 265, 282, 282, 284, 288, 291, 306, 314], "ζ = 3/2": [64, 64, 64, 64, 70, 70, 73, 73, 73, 73, 73, 73, 80, 80, 80, 80, 90, 90, 92, 92, 92, 92, 113, 113, 113, 113, 114, 114, 121, 121, 148, 148, 159, 159, 160, 160, 160, 160, 177, 177, 177, 177, 200, 200, 200, 200, 206, 206, 217, 217, 217, 217, 243, 243, 243, 243, 277, 277, 279, 279, 279, 279, 291, 291, 307, 307]}}, "density_of_states": {"bin_width_cm-1": 20, "percent_of_modes": [0, 1, 4, 12, 15, 8, 6, 7, 8, 5, 6, 7, 6, 6, 5, 3]}, "mean_frequency_cm-1": 159, "mean_frequency_by_element_cm-1": {"Ba": 88, "Gd": 108, "In": 126, "S": 209}, "debye_temperature_of_the_mean_frequency_K": 305, "widest_gap_cm-1": 0, "zero_point_energy_meV_per_atom": 29.6, "vibrational_free_energy_meV_per_atom": {"50 K": 29, "100 K": 24, "200 K": 3, "298 K": -28, "600 K": -169, "1000 K": -415}, "vibrational_entropy_J_per_K_mol_atoms": {"50 K": 4.4, "100 K": 12.9, "200 K": 26.5, "298 K": 35.6, "600 K": 52.5, "1000 K": 65.1}, "isochoric_heat_capacity_J_per_K_mol_atoms": {"50 K": 8.3, "100 K": 16.4, "200 K": 22.0, "298 K": 23.5, "600 K": 24.6, "1000 K": 24.8}, "isochoric_specific_heat_at_298_K_J_per_g_K": 0.295, "mean_on_site_force_constant_N_per_m": {"Ba": 69, "Gd": 136, "In": 129, "S": 89}, "rms_displacement_along_one_axis_at_298_K_Å": {"Ba": 0.098, "Gd": 0.087, "In": 0.087, "S": 0.097}, "rms_displacement_along_one_axis_at_0_K_Å": {"Ba": 0.039, "Gd": 0.035, "In": 0.038, "S": 0.054}, "rms_displacement_by_axis_at_298_K_Å": {"Ba": {"c": 0.099, "perpendicular to c": 0.097}, "Gd": {"c": 0.079, "perpendicular to c": 0.091}, "In": {"c": 0.079, "perpendicular to c": 0.091}, "S": {"c": 0.092, "perpendicular to c": 0.1}}}, "ground_state": {"method": "r²SCAN+rVV10", "program": "dft", "energy_above_hull_meV_per_atom": 0, "magnetic_order": "ferromagnetic", "kind_of_order_is_decided_in_this_method": false}, "notes_on_the_results": {"notes": ["The optical frequencies at Γ are without the shift of the longitudinal modes, which takes none above the highest.", "The zone's boundary is listed only where a wave doubles the cell. The softest mode there has 50% of its kinetic energy on Ba, 21% on Gd and 19% on S, and moves the atoms mostly perpendicular to c.", "The spectrum has no gap wider than 6 cm⁻¹.", "The forces are those of its calculated ferromagnetic order at 0 K.", "The remaining notes are on the crystal's structure and ground state.", "The magnetic order is undecided, since the lowest states are too close to rank with confidence."]}, "run_times": {"this_property": ["r²SCAN+rVV10 single point, 57 runs (spin-polarised): from 15 s (22 atoms, 32 k-points) to 2.8 min (44 atoms, 16 k-points) on 16 vCPUs, summing to 55 min.", "PBEsol single point (22 atoms, 3×3×3 k-mesh, spin-polarised): 30 s on 4 vCPUs (AMD EPYC).", "PBEsol single point (22 atoms, 108 k-points, spin-polarised): 16 s on 16 vCPUs (AMD EPYC).", "PBEsol relaxation (22 atoms, 3×3×3 k-mesh, spin-polarised, 5 steps): 15 s on 16 vCPUs (AMD EPYC).", "PBEsol single point with band energies, 2 runs (22 atoms, 108 k-points, spin-polarised): 19 s (bands at 15 k-points) and 27 s (bands at 27 k-points) on 16 vCPUs (AMD EPYC).", "PBEsol DFPT permittivity and Born charges with their ground state (22 atoms, 32 k-points, further k-points of its own for the field's response, spin-polarised): 75 s on 16 vCPUs (AMD EPYC).", "phonopy, phonon spectrum and thermal properties from given force constants (22 atoms): 3 s on 4 vCPUs (AMD EPYC).", "phonopy, phonon density of states from given force constants (22 atoms): 2 s on 4 vCPUs (AMD EPYC).", "phonopy, phonon dispersion from given force constants (22 atoms): 1 s on 4 vCPUs (AMD EPYC).", "Together these used 15 vCPU-hours."]}}